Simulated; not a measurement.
{"formula": "Rb2VSe3", "space_group": "C2/m", "property": "electric field gradients and quadrupole couplings", "method": {"name": "r²SCAN+rVV10", "program": "dft", "known_error": "In our tests on 74 crystals, none a known magnet or with a U, 83 quadrupole couplings lay typically 10% from the measured ones, but small ones can be far off, and in four salts with nearly degenerate d orbitals Fe's Mössbauer splittings were mostly 1.6 to 3 times too large."}, "notes": ["The gradients are for atoms at rest. Vzz is the tensor's principal value of largest size. A coupling is the size of eQVzz/h, for the isotope's tabulated quadrupole moment Q (Stone, IAEA, INDC(NDS)-0833, 2021). A site's number counts its element's sites in the structure's order.", "The gradients are those of the magnetic state, whose order, uneven filling of the orbitals or slight distortion can give a site a gradient or an asymmetry that the structure's symmetry forbids. Where it makes a site's atoms differ, the largest is given. An NQR line leaves out the hyperfine field of that order, which would split it.", "The remaining notes are on the crystal's structure and ground state.", "Without a U, the gap in r²SCAN+rVV10 of a compound with moments on an open d shell can be several times too narrow.", "r²SCAN+rVV10 can choose the wrong magnetic order, or give one to a crystal that really has none."], "caution": "Some of these results are doubtful; see the notes after them.", "structure": {"cell": {"a": 13.583, "b": 7.178, "c": 9.855, "beta": 124.56}, "sites": [["Rb", "4i", 0.0867, 0, 0.362], ["Rb", "4i", 0.2961, 0, 0.1809], ["V", "4i", 0.392, 0, 0.8319], ["Se", "4g", 0, 0.2411, 0], ["Se", "4i", 0.204, 0, 0.774], ["Se", "4i", 0.3943, 0, 0.6031]], "relaxed_in": "r²SCAN+rVV10", "starting_structure": "a calculated one from the Open Quantum Materials Database"}, "values": {"sites": {"Rb1": {"Vzz_1e21_V_per_m2": 2.56, "asymmetry": 0.85, "isotope": "87Rb", "quadrupole_coupling_size_MHz": 8.26, "highest_NQR_line_MHz": 4.6}, "Rb2": {"Vzz_1e21_V_per_m2": 1.81, "asymmetry": 0.83, "isotope": "87Rb", "quadrupole_coupling_size_MHz": 5.84, "highest_NQR_line_MHz": 3.24}, "V": {"Vzz_1e21_V_per_m2": 5.3, "asymmetry": 0.65, "Vzz_axis": "at 34° to its shortest bond (to Se)", "isotope": "51V", "quadrupole_coupling_size_MHz": 6.66, "highest_NQR_line_MHz": 1.37}, "Se1": {"Vzz_1e21_V_per_m2": 2.66, "asymmetry": 0.67}, "Se2": {"Vzz_1e21_V_per_m2": 3.74, "asymmetry": 0.97}, "Se3": {"Vzz_1e21_V_per_m2": 3.78, "asymmetry": 0.85}}}, "ground_state": {"method": "r²SCAN+rVV10", "program": "dft", "energy_above_hull_meV_per_atom": 12, "magnetic_order": "antiferromagnetic"}, "notes_on_the_results": {"notes": ["By Löwdin's projections, V's d orbitals hold 3.78 electrons, and dxy + dx²−y² − (dxz + dyz)/2 − dz² is +0.43, with z along the axis of Vzz. These counts move charge from anions to cations, so they compare only between sites with like neighbours, and to about 0.03 electron. A positive imbalance makes Vzz more positive, but uneven p orbitals, which aren't counted, often outweigh it.", "Where the asymmetry is near 1, Vzz's sign and axis say little.", "The remaining notes are on the crystal's structure and ground state.", "The crystal's relaxation began in space group P-1 with 12 atoms in the primitive cell, and ended within 0.03 Å of the higher symmetry of space group C2/m."]}, "run_times": {"this_property": ["r²SCAN+rVV10 single point with electric field gradients (24 atoms, 60 k-points, spin-polarised): 3.3 min on 16 vCPUs (Intel Xeon).", "r²SCAN+rVV10 single point (24 atoms, 60 k-points, spin-polarised): 4.3 min on 16 vCPUs (Intel Xeon).", "Together these used 2.0 vCPU-hours."]}}